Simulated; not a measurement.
{"material": "I4₁md NbP(103) on R-3m Sb(0001)", "family": "joints between two conductors", "design": {"substrate": "Sb", "film": "NbP", "fit": 1}, "method": "One abrupt interface between two stoichiometric slabs in vacuum, at 0 K, with the film strained to the substrate. Indices are on the axes of each space group's standard setting. Each crystal was relaxed beforehand in r²SCAN+rVV10 in VASP. The learned potential PET-MAD ranked its faces and endings, and with D3 chose the arrangement, and but for magnetic metals and some other magnets set the film's thinning and inner displacements and each slab's far face, which DFT holds as they are. r²SCAN+rVV10 in our DFT code (PAW, 480 eV, dipole correction) relaxed up to 6 Å on each side of the interface, and the same atoms of each slab alone, for up to three pairs of endings. The values are those of the pair with the highest work of separation less the cost of its two cuts, which is the potential's less what the bare slabs gain in DFT.", "check_against_measurements": {"summary": "The works were compared with published values for 30 pairs. The 6 pairs of solid elements, whose values rest on estimated surface energies, were 0.27 J/m² off (root mean square), but the 24 of a metal on a carbide, nitride or boride, mostly measured as liquid drops and then raised by 28% (the median by which the solid metals' calculated surface energies exceed their liquids' measured surface tensions), were 1.3 J/m² too high on average, and their differences hardly beat predicting none (1.15 against 1.26 J/m²). The work functions of 41 faces, nearly all of elements, were 0.31 eV off, and 0.11 eV too low on average. Works between other compounds, and the distance, are unchecked. About a fifth of the library was added after this comparison: most of its magnets, ordered alloys and semimetals, every crystal of over 24 atoms, and those with Pr, Nd or a noble gas.", "properties": {"work of separation": {"bar": "missed, with an error in a change of 1.18 J/m², against a bar of 0.45 and 1.44 for predicting no change", "least_change_taken_as_resolved": "1.45 J/m²"}, "contact potential": {"bar": "missed, with an error in a change of 0.41 eV, against a bar of 0.30 and 0.82 for predicting no change", "least_change_taken_as_resolved": "0.45 eV"}}}, "warnings": ["Nothing tests how far the two crystals would react in time, or whether this interface could be grown. Other faces, endings or oxygen contents can give very different values."], "caution": "Some of these results are doubtful; see the notes after them.", "substrate": {"formula": "Sb", "space_group": "R-3m", "lattice_lengths_A": [4.33, 4.33, 11.337], "face": "(0001)", "cells_in_the_ending": 1, "outer_planes_before_relaxing": "Sb, Sb at 1.5 Å", "bare_work_function_eV": 4.25}, "film": {"formula": "NbP", "space_group": "I4_1md", "lattice_lengths_A": [3.334, 3.334, 11.399], "face": "(103)", "cells_in_the_ending": 1, "outer_planes_before_relaxing": "P, NbP at 0.6 Å, Nb at 1.3 Å, P at 2.5 Å", "on_the_relaxed_bare_face": "each element's outermost atom lies at a depth of 0.0 Å for P and 0.7 Å for Nb", "note": "The lattice lengths are the unstrained crystal's, and the bare levels the strained film's.", "bare_work_function_eV": 4.99}, "fit": "5 cells of NbP(103) on 8 of Sb(0001), with [35-1] along [41-50], in 129.9 Å² and 164 atoms; the film is strained by +3.9% and −1.1% in the plane and −1.1% along its normal", "values": {"work_of_separation_J_per_m2": 0.86, "shortest_distance_across_A": 2.67, "contact_potential_eV": 0.75}, "standard_errors": {}, "definitions": {"work_of_separation_J_per_m2": "The energy to part the interface into two relaxed slabs, with the film still strained.", "shortest_distance_across_A": "The shortest distance between an atom of the substrate and one of the film.", "contact_potential_eV": "The film's work function less the substrate's, on the bare faces that join."}, "search": ["the learned potential PET-MAD, with D3's dispersion, relaxed 32 placings, and has a work of separation of 1.07 J/m² for this one", "Sb ends, before relaxing and in one cell of its face, in Sb, Sb at 1.5 Å", "NbP ends, before relaxing and in one cell of its face, in P, NbP at 0.6 Å, Nb at 1.3 Å, P at 2.5 Å"], "other_endings": [], "bonding": "shortest distance across 2.67 Å (P–Sb, the film's atom first); contacts within 1.17 times their covalent radii and 0.7 Å of both atoms' shortest: P–Sb 3.1 per nm² at 2.67–2.88 Å, Nb–Sb 6.9 per nm² at 2.84–3.33 Å", "structure": {"cell_A": [[-2.165, 11.249, 0.0], [-10.824, -3.75, 0.0], [0.0, 0.0, 40.32]], "symbols": "Sb Sb Sb Sb Sb Sb Sb Sb Sb Sb Sb Sb Sb Sb Sb Sb Sb Sb Sb Sb Sb Sb Sb Sb Sb Sb Sb Sb Sb Sb Sb Sb Sb Sb Sb Sb Sb Sb Sb Sb Sb Sb Sb Sb Sb Sb Sb Sb Sb Sb Sb Sb Sb Sb Sb Sb Sb Sb Sb Sb Sb Sb Sb Sb Nb Nb P P Nb Nb P P Nb Nb P P Nb Nb P P Nb Nb P P Nb Nb P P Nb Nb P P Nb Nb P P Nb Nb P P Nb Nb P P Nb Nb P P Nb Nb P P Nb Nb P P Nb Nb P P Nb Nb P P Nb Nb P P Nb Nb P P Nb Nb P P Nb Nb P P Nb Nb P P Nb Nb P P Nb Nb P P Nb Nb P P Nb Nb P P Nb Nb P P", "substrate_atoms": 64, "positions_from_the_learned_potential_A": [[-8.66, 0.01, 7.41], [-6.49, 1.25, 8.91], [-8.65, 2.5, 11.23], [-6.49, 3.75, 12.72], [-6.49, 1.25, 14.98], [-8.65, 2.48, 16.51], [-8.61, -0.03, 18.81], [-6.42, 1.35, 20.24], [-10.82, 3.75, 7.41], [-8.66, 5.0, 8.91], [-10.82, 6.25, 11.23], [-8.66, 7.5, 12.72], [-8.66, 5.0, 14.98], [-10.83, 6.19, 16.5], [-10.86, 3.69, 18.78], [-8.64, 5.06, 20.13], [-4.33, 0.01, 7.41], [-2.16, 1.25, 8.91], [-4.32, 2.5, 11.23], [-2.16, 3.75, 12.72], [-2.16, 1.25, 14.98], [-4.28, 2.53, 16.49], [-4.39, 0.07, 18.54], [-2.21, 1.21, 20.13], [-6.49, 3.75, 7.41], [-4.33, 5.0, 8.91], [-6.49, 6.25, 11.23], [-4.33, 7.5, 12.72], [-4.33, 5.0, 14.98], [-6.49, 6.23, 16.5], [-6.43, 3.89, 18.68], [-4.28, 5.09, 20.28], [-8.66, 7.5, 7.41], [-6.49, 8.75, 8.91], [-6.49, -1.25, 11.23], [-4.33, -0.0, 12.72], [-6.49, 8.75, 14.98], [-6.48, -1.26, 16.46], [-8.75, 7.52, 18.54], [-6.6, 8.81, 20.01], [-10.82, -3.74, 7.41], [-8.66, -2.49, 8.91], [-10.82, -1.25, 11.23], [-8.66, -0.0, 12.72], [-8.66, -2.5, 14.98], [-10.8, -1.25, 16.51], [-2.26, 11.13, 18.69], [-8.72, -2.62, 20.24], [-2.16, 3.75, 7.41], [-10.82, 1.25, 8.91], [-2.16, 6.25, 11.23], [-10.82, 3.75, 12.72], [-10.82, 1.25, 14.98], [-2.16, 6.24, 16.49], [-2.13, 3.82, 18.78], [-10.69, 1.16, 20.46], [-4.33, 7.5, 7.41], [-2.16, 8.75, 8.91], [-4.32, 10.0, 11.23], [-2.16, 11.25, 12.72], [-2.16, 8.75, 14.98], [-4.32, 10.0, 16.49], [-4.39, 7.54, 18.66], [-2.22, 8.66, 20.28], [-11.31, 5.53, 32.87], [-8.48, 3.89, 32.48], [-2.94, 8.7, 32.91], [-10.8, 3.23, 32.14], [-2.28, 10.32, 30.86], [-10.36, 4.98, 30.21], [-8.15, 3.7, 30.12], [-1.95, 8.12, 29.56], [-9.36, 2.4, 28.31], [-12.22, 6.06, 27.7], [-10.04, 4.79, 27.68], [-7.27, 3.19, 27.07], [-11.25, 3.49, 25.82], [-8.48, 1.89, 25.22], [-11.93, 5.88, 25.2], [-9.15, 4.27, 24.63], [-2.34, 8.36, 23.3], [-10.36, 2.96, 22.83], [-8.18, 1.7, 22.71], [-10.96, 5.35, 22.26], [-9.57, 8.53, 32.87], [-6.74, 6.89, 32.48], [-9.87, -3.3, 32.91], [-9.07, 6.23, 32.14], [-9.21, -1.68, 30.86], [-8.62, 7.98, 30.21], [-6.41, 6.7, 30.12], [-11.04, 7.37, 29.56], [-7.63, 5.4, 28.31], [-8.33, -2.19, 27.7], [-8.3, 7.79, 27.68], [-5.53, 6.19, 27.07], [-9.51, 6.49, 25.84], [-6.75, 4.89, 25.22], [-8.03, -2.37, 25.22], [-7.41, 7.27, 24.62], [-11.39, 7.59, 23.35], [-8.61, 5.93, 22.85], [-6.48, 4.67, 22.72], [-9.18, 8.31, 22.3], [-5.68, 0.28, 32.87], [-5.01, 9.89, 32.48], [-8.14, -0.3, 32.91], [-7.34, 9.23, 32.14], [-7.47, 1.32, 30.86], [-4.73, -0.27, 30.21], [-4.68, 9.7, 30.12], [-7.14, -0.88, 29.56], [-5.89, 8.4, 28.31], [-6.6, 0.81, 27.7], [-4.41, -0.46, 27.68], [-3.8, 9.19, 27.07], [-5.61, -1.76, 25.85], [-5.01, 7.89, 25.22], [-6.3, 0.64, 25.22], [-3.51, -0.97, 24.62], [-7.49, -0.68, 23.39], [-6.86, 8.96, 22.83], [-4.73, 7.73, 22.71], [-5.29, 0.05, 22.3], [-2.21, 6.28, 32.87], [-10.21, 0.89, 32.48], [-4.67, 5.7, 32.91], [-1.71, 3.98, 32.14], [-4.01, 7.32, 30.86], [-1.26, 5.73, 30.21], [-9.88, 0.7, 30.12], [-3.68, 5.12, 29.56], [-11.09, -0.6, 28.31], [-3.13, 6.81, 27.7], [-11.77, 1.79, 27.68], [-9.0, 0.19, 27.07], [-2.15, 4.25, 25.82], [-10.2, -1.1, 25.22], [-2.84, 6.64, 25.19], [-10.89, 1.28, 24.61], [-4.08, 5.34, 23.3], [-1.25, 3.74, 22.83], [-9.89, -1.27, 22.71], [-1.91, 6.1, 22.23], [-3.95, 3.28, 32.87], [-1.12, 1.64, 32.48], [-6.41, 2.7, 32.91], [-3.44, 0.99, 32.14], [-5.74, 4.32, 30.86], [-3.0, 2.73, 30.21], [-0.79, 1.45, 30.12], [-5.41, 2.12, 29.56], [-2.0, 0.15, 28.31], [-4.86, 3.81, 27.7], [-2.68, 2.54, 27.68], [-10.73, -2.81, 27.07], [-3.88, 1.25, 25.84], [-1.11, -0.35, 25.22], [-4.56, 3.63, 25.2], [-1.78, 2.04, 24.63], [-5.77, 2.33, 23.35], [-2.95, 0.75, 22.85], [-2.96, 10.77, 22.72], [-3.61, 3.07, 22.26]], "relaxed_positions_A": [[-8.66, 0.01, 7.41], [-6.49, 1.25, 8.91], [-8.65, 2.5, 11.23], [-6.49, 3.75, 12.72], [-6.49, 1.25, 14.98], [-8.66, 2.49, 16.52], [-8.53, -0.07, 18.89], [-6.38, 1.32, 20.3], [-10.82, 3.75, 7.41], [-8.66, 5.0, 8.91], [-10.82, 6.25, 11.23], [-8.66, 7.5, 12.72], [-8.66, 5.0, 14.98], [-10.82, 6.22, 16.48], [-10.84, 3.66, 18.9], [-8.59, 5.06, 20.17], [-4.33, 0.01, 7.41], [-2.16, 1.25, 8.91], [-4.32, 2.5, 11.23], [-2.16, 3.75, 12.72], [-2.16, 1.25, 14.98], [-4.3, 2.51, 16.48], [-4.37, 0.07, 18.54], [-2.18, 1.16, 20.17], [-6.49, 3.75, 7.41], [-4.33, 5.0, 8.91], [-6.49, 6.25, 11.23], [-4.33, 7.5, 12.72], [-4.33, 5.0, 14.98], [-6.49, 6.24, 16.53], [-6.4, 3.88, 18.73], [-4.28, 5.1, 20.32], [-8.66, 7.5, 7.41], [-6.49, 8.75, 8.91], [-6.49, -1.25, 11.23], [-4.33, 0.0, 12.72], [-6.49, 8.75, 14.98], [-6.47, -1.26, 16.49], [-8.74, 7.5, 18.54], [-6.58, 8.8, 20.0], [-10.82, -3.74, 7.41], [-8.66, -2.49, 8.91], [-10.82, -1.25, 11.23], [-8.66, 0.0, 12.72], [-8.66, -2.5, 14.98], [-10.82, -1.25, 16.52], [-2.23, 11.1, 18.73], [-8.66, -2.63, 20.3], [-2.16, 3.75, 7.41], [-10.82, 1.25, 8.91], [-2.16, 6.25, 11.23], [-10.82, 3.75, 12.72], [-10.82, 1.25, 14.98], [-2.17, 6.25, 16.48], [-2.09, 3.81, 18.9], [-10.62, 1.13, 20.49], [-4.33, 7.5, 7.41], [-2.16, 8.75, 8.91], [-4.32, 10.0, 11.23], [-2.16, 11.25, 12.72], [-2.16, 8.75, 14.98], [-4.32, 10.0, 16.53], [-4.4, 7.54, 18.67], [-2.23, 8.66, 20.32], [-11.33, 5.54, 32.91], [-8.5, 3.91, 32.52], [-2.96, 8.71, 32.96], [-10.82, 3.25, 32.18], [-2.3, 10.33, 30.91], [-10.38, 4.99, 30.25], [-8.17, 3.71, 30.17], [-1.97, 8.13, 29.6], [-9.38, 2.42, 28.36], [-12.24, 6.07, 27.75], [-10.06, 4.8, 27.73], [-7.28, 3.2, 27.12], [-11.26, 3.49, 25.87], [-8.49, 1.89, 25.25], [-11.95, 5.88, 25.25], [-9.17, 4.27, 24.67], [-2.36, 8.36, 23.36], [-10.36, 2.97, 22.83], [-8.15, 1.72, 22.73], [-10.99, 5.33, 22.27], [-9.59, 8.54, 32.91], [-6.76, 6.91, 32.52], [-9.89, -3.29, 32.96], [-9.09, 6.25, 32.18], [-9.23, -1.67, 30.91], [-8.64, 7.99, 30.25], [-6.43, 6.71, 30.17], [-11.06, 7.38, 29.6], [-7.65, 5.42, 28.36], [-8.35, -2.18, 27.75], [-8.32, 7.8, 27.73], [-5.54, 6.2, 27.12], [-9.54, 6.49, 25.88], [-6.76, 4.9, 25.26], [-8.04, -2.36, 25.26], [-7.44, 7.29, 24.66], [-11.42, 7.57, 23.4], [-8.64, 5.93, 22.88], [-6.47, 4.7, 22.78], [-9.18, 8.29, 22.37], [-5.7, 0.29, 32.91], [-5.03, 9.91, 32.52], [-8.16, -0.29, 32.96], [-7.36, 9.25, 32.18], [-7.49, 1.33, 30.91], [-4.75, -0.26, 30.25], [-4.7, 9.71, 30.17], [-7.16, -0.87, 29.6], [-5.91, 8.41, 28.36], [-6.62, 0.82, 27.75], [-4.43, -0.44, 27.73], [-3.81, 9.2, 27.12], [-5.64, -1.75, 25.89], [-5.03, 7.9, 25.26], [-6.31, 0.65, 25.26], [-3.53, -0.95, 24.66], [-7.51, -0.66, 23.42], [-6.89, 8.97, 22.85], [-4.74, 7.73, 22.77], [-5.27, 0.06, 22.36], [-2.23, 6.29, 32.91], [-10.23, 0.91, 32.52], [-4.69, 5.71, 32.96], [-1.73, 4.0, 32.18], [-4.03, 7.33, 30.91], [-1.28, 5.74, 30.25], [-9.9, 0.71, 30.17], [-3.7, 5.13, 29.6], [-11.11, -0.58, 28.36], [-3.15, 6.82, 27.75], [-11.79, 1.8, 27.73], [-9.01, 0.2, 27.11], [-2.16, 4.26, 25.87], [-10.21, -1.1, 25.25], [-2.85, 6.65, 25.24], [-10.91, 1.3, 24.63], [-4.09, 5.36, 23.36], [-1.26, 3.74, 22.83], [-9.9, -1.3, 22.73], [-1.92, 6.11, 22.23], [-3.97, 3.29, 32.91], [-1.14, 1.66, 32.52], [-6.43, 2.71, 32.96], [-3.46, 1.0, 32.18], [-5.76, 4.33, 30.91], [-3.02, 2.74, 30.25], [-0.8, 1.46, 30.17], [-5.43, 2.13, 29.6], [-2.02, 0.17, 28.36], [-4.88, 3.82, 27.75], [-2.7, 2.55, 27.73], [-10.74, -2.79, 27.12], [-3.9, 1.26, 25.88], [-1.12, -0.34, 25.26], [-4.57, 3.66, 25.25], [-1.79, 2.06, 24.67], [-5.77, 2.36, 23.4], [-2.96, 0.77, 22.88], [-2.98, 10.75, 22.78], [-3.61, 3.1, 22.27]], "largest_force_eV_per_A": 0.023}, "notes_on_the_results": {"warnings": ["Sb has few states at its Fermi level, which its faces, strain or doping can therefore move, and it's calculated without spin–orbit coupling."]}, "run_times": ["structure search with the learned potential PET-MAD and D3 (164 atoms): 242 s on 16 vCPUs (AMD EPYC).", "r²SCAN+rVV10 relaxation of a slab in our DFT code, 3 runs (64 to 164 atoms): 74 to 336 s each on 16 vCPUs (AMD EPYC, Intel Xeon).", "r²SCAN+rVV10 single point of a slab in our DFT code (164 atoms): 255 s on 60 vCPUs (AMD EPYC).", "r²SCAN+rVV10 single point of a slab in our DFT code, 2 runs (64 to 100 atoms): 72 to 79 s each on 16 vCPUs (AMD EPYC)."]}